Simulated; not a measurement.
{"formula": "Rb2Pt3USe6", "space_group": "Fmmm", "property": "Bader charges", "method": {"name": "r²SCAN+rVV10, with Bader's analysis of the density", "program": "our DFT code", "known_error": "In our tests on over 100 crystals, our DFT code's and VASP's mean charges of an element differed by 0.01 e in the median, and by about 0.3 e at most, in perchlorates, where our DFT code's match a calculation with all the electrons."}, "notes": ["A Bader charge is not an oxidation state: in a salt it's usually smaller, and in an alloy it also counts how the atoms share the space.", "Our own script averages the atoms' charges, and gives any maximum of the density on a bond between two like atoms of a non-metal or metalloid to those atoms.", "The values leave out spin–orbit coupling.", "The remaining notes are on the crystal's structure and ground state.", "A partly filled 5f shell has several states in r²SCAN, and a calculation can end in one that is up to 0.1 eV per atom above the lowest, with another gap and another ranking of the magnetic orders.", "The ground state's moments on uranium are the spins alone, without the orbital moments that spin–orbit coupling brings. The real moments on uranium, and their order, may be quite different, or they may vanish.", "r²SCAN puts the filled 5f levels of uranium too high and the empty ones too low, so the real gap may be much wider than r²SCAN's.", "r²SCAN+rVV10 can choose the wrong magnetic order, or give one to a crystal that really has none."], "caution": "The crystal's structure or ground state is in some doubt; see the notes after the results.", "structure": {"cell": {"a": 10.053, "b": 14.818, "c": 17.523}, "sites": [["Rb", "8f", 0.25, 0.25, 0.25], ["Rb", "8h", 0, 0.1755, 0], ["Pt", "8g", 0.3332, 0, 0], ["Pt", "16n", 0.1667, 0, 0.1617], ["U", "8i", 0, 0, 0.3318], ["Se", "16m", 0, 0.1146, 0.1988], ["Se", "32p", 0.1913, 0.1159, 0.4003]], "relaxed_in": "r²SCAN+rVV10", "starting_structure": "a measured one from the Crystallography Open Database"}, "values": {"mean_charges_e": {"Rb": 0.83, "Pt": -0.08, "U": 1.96, "Se": -0.56}, "mean_basin_volumes_Å3": {"Rb": 27.8, "Pt": 23.0, "U": 19.6, "Se": 30.3}}, "ground_state": {"method": "r²SCAN+rVV10", "program": "our DFT code", "energy_above_hull_meV_per_atom": 0, "magnetic_order": "ferromagnetic", "kind_of_order_is_decided_in_this_method": false}, "notes_on_the_results": {"notes": ["The remaining notes are on the crystal's structure and ground state.", "The magnetic order is undecided, since the lowest states are too close to rank with confidence.", "The gap depends on the order: in r²SCAN+rVV10 and on the same k-points, another state, with opposed spins and no net moment, has a gap that is 0.22 eV wider.", "The ground state's band edges weren't searched for again with spin–orbit coupling, so its gap with that may be too wide."]}, "run_times": {"this_property": ["Our DFT code, r²SCAN+rVV10 single point with Bader charges (24 atoms, 72 k-points, spin-polarised): 2.9 min on 16 vCPUs (AMD EPYC)."]}}